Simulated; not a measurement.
{"formula": "Na3V(SO4)3", "space_group": "P-1", "property": "Bader charges", "method": {"name": "r²SCAN+U (U = 1 eV on V), with Bader's analysis of the density", "program": "our DFT code", "known_error": "In our tests on over 100 crystals, our DFT code's and VASP's mean charges of an element differed by 0.01 e in the median, and by about 0.3 e at most, in perchlorates, where our DFT code's match a calculation with all the electrons."}, "notes": ["Sites are numbered by element in the order of the structure's list, and are given only where an element's atoms differ by 0.05 e or more.", "A Bader charge is not an oxidation state: in a salt it's usually smaller, and in an alloy it also counts how the atoms share the space.", "Our own script averages the atoms' charges, and gives any maximum of the density on a bond between two like atoms of a non-metal or metalloid to those atoms.", "The remaining notes are on the crystal's structure and ground state.", "In our tests on oxides, the gap in r²SCAN with a U missed measured ones by 0.5 eV on average, and was about as often too wide as too narrow.", "r²SCAN+U can choose the wrong magnetic order, or give one to a crystal that really has none.", "With a U, an order of the d orbitals can distort a crystal far more than it really does."], "caution": "The crystal's structure or ground state is in some doubt; see the notes after the results.", "structure": {"cell": {"a": 8.141, "b": 8.339, "c": 8.416, "alpha": 106.9, "beta": 107.84, "gamma": 107.6}, "sites": [["Na", "2i", 0.1288, 0.2676, 0.6489], ["Na", "2i", 0.2565, 0.6437, 0.113], ["Na", "2i", 0.3691, 0.8983, 0.7402], ["V", "1a", 0, 0, 0], ["V", "1h", 0.5, 0.5, 0.5], ["S", "2i", 0.0431, 0.396, 0.2584], ["S", "2i", 0.2525, 0.0406, 0.3955], ["S", "2i", 0.4172, 0.2836, 0.0724], ["O", "2i", 0.0165, 0.758, 0.9235], ["O", "2i", 0.0255, 0.6766, 0.6258], ["O", "2i", 0.0264, 0.4731, 0.7873], ["O", "2i", 0.0631, 0.9947, 0.2495], ["O", "2i", 0.2087, 0.9849, 0.5332], ["O", "2i", 0.2585, 0.4962, 0.3442], ["O", "2i", 0.2756, 0.1185, 0.071], ["O", "2i", 0.3235, 0.3771, 0.9835], ["O", "2i", 0.3566, 0.952, 0.3193], ["O", "2i", 0.3661, 0.2479, 0.4885], ["O", "2i", 0.45, 0.5924, 0.7266], ["O", "2i", 0.471, 0.7861, 0.0123]], "relaxed_in": "r²SCAN+U (U = 1 eV on V)", "starting_structure": "a measured one from the Crystallography Open Database"}, "values": {"mean_charges_e": {"Na": 0.91, "V": 2.07, "S": 4.09, "O": -1.42}, "charges_of_unlike_sites_e": {"O1": -1.4, "O2": -1.42, "O3": -1.44, "O4": -1.41, "O5": -1.45, "O6": -1.41, "O7": -1.41, "O8": -1.43, "O9": -1.43, "O10": -1.42, "O11": -1.41, "O12": -1.45}, "mean_basin_volumes_Å3": {"Na": 9.1, "V": 7.9, "S": 3.4, "O": 15.8}}, "ground_state": {"method": "r²SCAN+U", "program": "our DFT code", "energy_above_hull_meV_per_atom": 0, "magnetic_order": "ferromagnetic", "kind_of_order_is_decided_in_this_method": false}, "notes_on_the_results": {"notes": ["The remaining notes are on the crystal's structure and ground state.", "The crystal's relaxation began in space group R-3 with 38 atoms in the primitive cell, and didn't keep that symmetry.", "The magnetic order is undecided, since the lowest states are too close to rank with confidence.", "The gap depends on the order: in r²SCAN+U and on the same k-points, another state, with opposed spins and no net moment, has a gap that is 0.07 eV wider."]}, "run_times": {"this_property": ["Our DFT code, r²SCAN+U single point with Bader charges (38 atoms, 96 k-points, spin-polarised): 2.6 min on 16 vCPUs (AMD EPYC)."]}}